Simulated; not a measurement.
{"formula": "CdCO3", "space_group": "R-3c", "property": "effective masses", "method": {"name": "r²SCAN without spin–orbit coupling or phonons, as the bare bands' conductivity masses, averaged over each edge's carriers at 300 K", "program": "Our DFT code and BoltzTraP2 26.3.1", "known_error": "In our tests against HSE06 with spin–orbit coupling, r²SCAN's mean masses were 8% off for the electrons of 12 semiconductors and 13% off for the holes of nine, which were mostly too light."}, "notes": ["A carrier's mass is the harmonic mean over directions.", "The distance to the next band is the least at one k-point, among the states within 0.1 eV of the edge.", "Coordinates of k are in the reciprocal axes of the conventional cell.", "The remaining notes are on the crystal's structure and ground state.", "The gap in r²SCAN is typically 20 to 30% too narrow, by our tests."], "structure": {"cell": {"a": 4.944, "c": 16.296}, "sites": [["Cd", "6b", 0, 0, 0], ["C", "6a", 0, 0, 0.25], ["O", "18e", 0.2601, 0, 0.25]], "relaxed_in": "r²SCAN", "starting_structure": "a measured one from the Crystallography Open Database"}, "values": {"electron_mass_mₑ": 0.59, "electron_masses_by_direction_mₑ": {"in the ab plane": 0.45, "along c": 1.6}, "electron_density_of_states_mass_mₑ": 0.69, "effective_density_of_conduction_states_at_300_K_per_cm3": 1.4e+19, "conduction_bottom_at": "Γ", "distance_to_the_next_conduction_band_eV": 1.38, "hole_mass_mₑ": 1.8, "hole_masses_by_direction_mₑ": {"in the ab plane": 1.5, "along c": 3.4}, "hole_density_of_states_mass_mₑ": 5.1, "effective_density_of_valence_states_at_300_K_per_cm3": 2.9e+20, "valence_top_at": "zone-boundary point k = (0, 0.5, 1)", "distance_to_the_next_valence_band_eV": 0.31}, "ground_state": {"method": "r²SCAN", "program": "our DFT code", "energy_above_hull_meV_per_atom": 0, "magnetic_order": "none"}, "repeats": [{"of": "a calculation of effective masses", "report": ["Carrier masses, on the structure that our DFT code relaxed, by BoltzTraP2 on VASP's bands in r²SCAN without spin–orbit coupling, whose gap is 3.44 eV. They are averaged over the carriers in all of a band edge's valleys at 300 K, with one relaxation time. Below, k is in the reciprocal axes of the conventional cell.", "Electrons, whose edge lies at Γ: 0.45 mₑ in the ab plane and 1.69 along c, with a harmonic mean of 0.59. Their density-of-states mass, with all bands and valleys, is 0.69 mₑ. At the edge's own wavevector, the next band lies 1.48 eV higher. Among the states within 0.1 eV of the edge, that vertical distance falls to about 1.36 eV.", "Holes, whose edge lies at the zone-boundary point k = (0, 0.5, 1): 1.47 mₑ in the ab plane and 3.36 along c, with a harmonic mean of 1.81. Their density-of-states mass, with all bands and valleys, is 5.07 mₑ. At the edge's own wavevector, the next band lies 0.80 eV lower. Among the states within 0.1 eV of the edge, that vertical distance falls to about 0.32 eV.", "Each run chooses its own uniform k-mesh, which here has 675 points, so part of any difference from another run may be the mesh's."], "run_times": {"this_calculation": ["BoltzTraP2, band interpolation and Boltzmann transport (10 atoms, 3 bands, 576 irreducible k-points): 8 s on 4 vCPUs (Intel Xeon)."]}}], "run_times": {"this_property": ["Our DFT code, r²SCAN single point with band energies (10 atoms, 108 k-points, bands at 72 k-points): 8 s on 4 vCPUs (AMD EPYC).", "Our DFT code, r²SCAN single point with band energies, 4 runs (10 atoms, 108 k-points): from 6 s (bands at 320 k-points) to 8 s (bands at 286 k-points) on 16 vCPUs (AMD EPYC), summing to 28 s.", "BoltzTraP2, band interpolation and Boltzmann transport (10 atoms, 3 bands, 577 irreducible k-points): 9 s on 4 vCPUs (Intel Xeon).", "Together these used 8.6 vCPU-minutes."]}}